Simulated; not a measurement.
{"formula": "CaAu7Ga2Sn2", "space_group": "Cmmm", "property": "Mössbauer parameters", "of": {"nucleus": "197Au"}, "method": {"name": "r²SCAN", "program": "dft", "known_error": "Those of linear gold(I) were 11 to 38% too small, and those of square-planar gold(III) up to 1.9 mm/s off, most of all where the measured one is near zero."}, "notes": ["Spin–orbit coupling is left out, which can move the gradients at and beside Au and Sn. In our tests it moved some heavy elements' by next to nothing, and Bi's in Bi₂Se₃ by over half.", "The line was fitted to shifts from −1.47 to +2.45 mm/s, so one outside that range may be further off."], "caution": "Some of these results are doubtful; see the notes after them.", "structure": {"cell": {"a": 6.408, "b": 7.181, "c": 10.51}, "sites": [["Ca", "2a", 0, 0, 0], ["Au", "2b", 0.5, 0, 0], ["Au", "4j", 0, 0.3096, 0.5], ["Au", "8m", 0.25, 0.25, 0.1731], ["Ga", "4l", 0, 0.5, 0.2798], ["Sn", "4k", 0, 0, 0.3434]], "relaxed_in": "r²SCAN", "starting_structure": "a calculated one from the Alexandria database"}, "values": {"sites": {"Au1": {"isomer_shift_mm_per_s": null, "quadrupole_splitting_mm_per_s": -0.56, "Vzz_1e21_V_per_m2": -4.96, "asymmetry": 0.65, "Vzz_axis": "along b"}, "Au2": {"isomer_shift_mm_per_s": null, "quadrupole_splitting_mm_per_s": -2.6, "Vzz_1e21_V_per_m2": -23.4, "asymmetry": 0.52, "Vzz_axis": "along b (towards a neighbouring Au)"}, "Au3": {"isomer_shift_mm_per_s": null, "quadrupole_splitting_mm_per_s": -1.22, "Vzz_1e21_V_per_m2": -11.2, "asymmetry": 0.44, "Vzz_axis": "at 26° to its shortest bond (to Ga)"}}}, "ground_state": {"method": "r²SCAN", "program": "dft", "energy_above_hull_meV_per_atom": 122, "magnetic_order": "none"}, "notes_on_the_results": {"notes": ["The parameters are for atoms at rest. Velocities are for the γ ray of 77.3 keV. The splitting has the sign of eQVzz, for the ground level's tabulated quadrupole moment Q of +547 mb (Stone, IAEA, INDC(NDS)-0833, 2021). A site's number counts its element's sites in the structure's order.", "At Au1 the isomer shift comes out as +0.92 mm/s.", "At Au1, a coarser mesh of k-points changes the quadrupole splitting by 0.04 mm/s.", "At Au2 the isomer shift comes out as +3.21 mm/s.", "At Au3 the isomer shift comes out as +3.65 mm/s.", "By Löwdin's projections in the DFT code, Au1's d orbitals hold 9.72 electrons, and dxy + dx²−y² − (dxz + dyz)/2 − dz² is −0.02, with z along the axis of Vzz; Au2's d orbitals hold 9.67 electrons, and dxy + dx²−y² − (dxz + dyz)/2 − dz² is +0.08, with z along the axis of Vzz; Au3's d orbitals hold 9.67 electrons, and dxy + dx²−y² − (dxz + dyz)/2 − dz² is +0.05, with z along the axis of Vzz. These counts move charge from anions to cations, so they compare only between sites with like neighbours, and to about 0.03 electron. A positive imbalance makes Vzz more positive, but uneven p orbitals, which aren't counted, often outweigh it.", "The isomer shift is against a source in Pt, from the density at the nucleus by a straight line that is fitted to the measured shifts of 12 sites. It misses those by nearly a fifth of their range, so the shift isn't given as a value.", "The remaining notes are on the crystal's structure and ground state.", "The crystal's relaxation began in space group C2/m with 12 atoms in the primitive cell, and ended within 0.03 Å of the higher symmetry of space group Cmmm.", "Started from a learned potential's guess instead, DFT relaxes the crystal into another form, with space group C2/m and 20.81 Å³ per atom, which is 18 meV per atom lower, and which the energy above the hull doesn't count."]}, "run_times": {"this_property": ["r²SCAN single point with electric field gradients (12 atoms, 800 k-points): 55 s on 16 vCPUs (Intel Xeon).", "r²SCAN single point with electric field gradients on a coarser k-mesh as a check (12 atoms, 384 k-points): 50 s on 4 vCPUs (Intel Xeon).", "r²SCAN single point (12 atoms, 384 k-points): 45 s on 16 vCPUs (Intel Xeon).", "Together these used 30 vCPU-minutes."]}}